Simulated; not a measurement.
{"formula": "AgCd2CoF8", "space_group": "Cmmm", "property": "orbital make-up of the electronic states", "method": {"name": "r²SCAN+U (U = 2.3 eV on Co), with Löwdin's projections of the states", "program": "our DFT code", "known_error": "In our tests on eleven compounds of Cr to Ni, VASP's U, which acts on other orbitals than our DFT code's, gave the d states 1 to 9 points more of the valence edge, in one made the lowest empty state another band's, and moved the d states' centre up by up to 0.4 eV and the anion's p down by up to 0.6 in the five where those were compared, while another choice of orbitals often changes a share by 10 to 60% of itself."}, "notes": ["Our DFT code projects the states on free atoms' orbitals, made orthogonal by Löwdin's method, and our own script averages over energy, so counts and shares are approximate.", "A shell's centre is the mean energy of the middle 80% of its filled states, over all its element's atoms, and its marks are the means around their 10% and 90% points. Its count includes its share of the bonds, so a formally empty shell has one too.", "What a shell has below the lowest energy that is counted, as in the 2s bands of N, O and F, is left out, so its count can be short.", "In our tests against measurement (in arXiv:1505.05245 and arXiv:2007.11150), r²SCAN put the d states of Zn and Cd 1.6 to 3.2 eV too high.", "Energies are from the Fermi level, and states are counted down to −12 eV, or −17 for Cd 4d. A shell may have gaps between its marks, so its centre is a mean and needn't be a level. Weight in a distant band can pull a mark far out, and the centre too.", "The U lowers the filled states of the shell that it acts on and raises the empty ones, so these figures depend on its size.", "Densities of states are of both spins, and are converged to about 5%, except beside narrow peaks and in dips. Those at the Fermi level are averaged over about 0.1 eV, so beside a steep edge they take in its tail.", "The rest of the states lies in shells that aren't named, such as most elements' outer s, or in no orbital, as between the atoms. Most metals' empty p shells aren't projected on, so their neighbours' counts and shares take in part of that weight.", "The remaining notes are on the crystal's structure and ground state.", "r²SCAN+U can choose the wrong magnetic order, or give one to a crystal that really has none."], "caution": "The crystal's structure or ground state is in some doubt; see the notes after the results.", "structure": {"cell": {"a": 6.948, "b": 7.006, "c": 6.976}, "sites": [["Ag", "2a", 0, 0, 0], ["Cd", "4l", 0, 0.5, 0.2575], ["Co", "2d", 0, 0, 0.5], ["F", "4g", 0.3065, 0, 0], ["F", "4h", 0.2884, 0, 0.5], ["F", "8n", 0, 0.1864, 0.2858]], "relaxed_in": "r²SCAN+U (U = 2.3 eV on Co)", "starting_structure": "a calculated one from the Alexandria database"}, "values": {"filled_shells": {"Ag 4d": {"electrons_per_atom": 9.5, "centre_eV": -2.29, "lower_mark_eV": -4.7, "upper_mark_eV": -0.9}, "Cd 4d": {"electrons_per_atom": 9.9, "centre_eV": -6.68, "lower_mark_eV": -7.4, "upper_mark_eV": -4.1}, "Co 3d": {"electrons_per_atom": 6.9, "centre_eV": -3.55, "lower_mark_eV": -6.2, "upper_mark_eV": -0.7}, "F 2p": {"electrons_per_atom": 5.7, "centre_eV": -3.92, "lower_mark_eV": -6.2, "upper_mark_eV": -2.2}}, "states_at_the_fermi_level_per_eV_per_atom": 0.1, "mean_states_per_eV_per_atom_in_ranges_from_the_fermi_level": {"−1.5 to 0 eV": 0.3, "−0.3 to 0 eV": 0.13, "0 to 0.3 eV": 0.23, "0 to 1.5 eV": 0.056}, "shares_at_the_fermi_level_percent": {"Co 3d": 41, "Ag 4d": 34, "F 2p": 23, "the rest": 2}, "states_at_the_fermi_level_per_eV_per_atom_of_its_element": {"Ag 4d": 0.42, "Cd 4d": 0.003, "Co 3d": 0.51, "F 2p": 0.035}}, "ground_state": {"method": "r²SCAN+U", "program": "our DFT code", "energy_above_hull_meV_per_atom": 40, "magnetic_order": "antiferromagnetic", "kind_of_order_is_decided_in_this_method": false}, "notes_on_the_results": {"notes": ["Within 1.5 eV of the Fermi level the density of states, per eV and atom and averaged over about 0.1 eV, is highest (1.27) at −0.90 eV. It stays above half of that from −1.03 to −0.83 eV. Within 1.5 eV of the Fermi level it is lowest (0.000) at +1.35 eV.", "The remaining notes are on the crystal's structure and ground state.", "The magnetic order is undecided, since the lowest states are too close to rank with confidence.", "The electrons with a U may settle in several states, and this is the lowest that a search found in this cell.", "The crystal comes out as a metal with its U, which suits insulators: a U favours moments, and an order of charges or orbitals that would open a gap can be missed."]}, "run_times": {"this_property": ["Our DFT code, r²SCAN+U single point with density of states (24 atoms, 140 k-points, 910-point k-mesh for the density of states, spin-polarised): 3.0 min on 16 vCPUs (Intel Xeon)."]}}